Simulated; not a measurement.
{"formula": "Ga6Cr4Se15", "space_group": "Cm", "property": "magnetic ground state among collinear orders", "method": {"name": "r²SCAN", "program": "dft", "known_error": "On insulators without a U in our tests, it told rightly whether a magnet has a net moment or is an antiferromagnet in 124 of 135, missed measured ordered moments by 0.4 μB on average, and gave an order to 9 of 22 that really have none. Its competing phases and elements may have used any of our builds. Put on one zero, their energies agreed within 0.13 meV per atom in nine of ten, but about one magnetic run in fifty ended in another state."}, "notes": ["The moments are spins alone, and a site's is that within a sphere whose radius is about 0.4 of its atom's shortest bond.", "A label such as Cr1 counts that element's sites, in the structure's order."], "caution": "Some of these results are doubtful; see the notes after them.", "values": {"magnetic_order": "ferromagnetic", "kind_of_order_is_decided_in_this_method": false, "net_moment_μB_per_formula_unit": 12.0, "magnetisation_T": 0.24, "site_moments_μB": {"Cr1": 2.98, "Cr2": 3.08, "Cr3": 2.94, "Se1": -0.04, "Se2": -0.14, "Se3": -0.03, "Se5": -0.15, "Se6": -0.09, "Se7": -0.03, "Se8": -0.05, "Se10": -0.09}, "list_of_orders": [{"order": "parallel spins", "energy_meV_per_magnetic_atom": 0}, {"order": "spins opposed in none of the Cr3–Cr3 pairs at 3.59 Å, none of the Cr1–Cr3 pairs at 3.91 Å, none of the Cr1–Cr2 pairs at 6.18 Å and all of the Cr2–Cr3 pairs at 9.59 Å", "energy_meV_per_magnetic_atom": 0.6}, {"order": "spins opposed in none of the Cr3–Cr3 pairs at 3.59 Å, none of the Cr1–Cr3 pairs at 3.91 Å, all of the Cr1–Cr2 pairs at 6.18 Å and none of the Cr2–Cr3 pairs at 9.59 Å", "energy_meV_per_magnetic_atom": 2.0}, {"order": "spins opposed in all of the Cr3–Cr3 pairs at 3.59 Å, half of the Cr1–Cr3 pairs at 3.91 Å, all of the Cr1–Cr2 pairs at 6.18 Å and half of the Cr2–Cr3 pairs at 9.59 Å", "energy_meV_per_magnetic_atom": 42}]}, "structure": {"cell": {"a": 6.657, "b": 11.403, "c": 15.801, "beta": 100.17}, "sites": [["Ga", "4b", 0, 0.1583, 0], ["Ga", "4b", 0.0209, 0.3326, 0.4785], ["Ga", "4b", 0.2587, 0.169, 0.7964], ["Cr", "2a", 0.2769, 0, 0.2399], ["Cr", "2a", 0.3853, 0, 0.6363], ["Cr", "4b", 0.2784, 0.3428, 0.2388], ["Se", "2a", 0.0916, 0, 0.7243], ["Se", "2a", 0.5706, 0, 0.1545], ["Se", "2a", 0.6869, 0, 0.5528], ["Se", "2a", 0.8092, 0, 0.9378], ["Se", "2a", 0.98, 0, 0.3233], ["Se", "4b", 0.0764, 0.1679, 0.1558], ["Se", "4b", 0.0752, 0.3472, 0.7488], ["Se", "4b", 0.1977, 0.1496, 0.5211], ["Se", "4b", 0.3306, 0.1572, 0.9533], ["Se", "4b", 0.4815, 0.1679, 0.323]], "relaxed_in": "r²SCAN", "starting_structure": "a calculated one from the Alexandria database"}, "ground_state": {"method": "r²SCAN", "program": "dft", "energy_above_hull_meV_per_atom": 66}, "notes_on_the_results": {"notes": ["By their coarse meshes of k-points, the list's energies can be several meV off.", "The magnetic order is undecided, since the lowest states are too close to rank with confidence. One of them has opposed spins and no net moment, and the values are for another.", "This is the lowest state found from 21 collinear starts. The list's distances and energies, per Cr, are from rougher runs with fewer k-points, on the structure relaxed from parallel spins. With the full k-points, and relaxed only where that promised a gain, the best other state lies 0.6 meV per Cr higher. The list leaves out further states, from +2.6 up.", "Calculated moments can open a gap as narrow as this crystal's in one that is really a metal, as r²SCAN's do in TaSe₂, though a real gap may also be wider."]}}